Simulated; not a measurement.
{"formula": "B4C", "space_group": "Cm", "property": "point defect", "of": {"defect": "Cl on C's site", "site": ["C", "2a", 0.5729, 0, 0.9234]}, "method": {"name": "r²SCAN supercell at one k-point, searched from several starting structures in PBEsol, corrected for its size, and set against HSE06's band edges, with the energies of the states that are stable or nearly so from a larger supercell of 315 atoms", "program": "VASP 6.6.1, with our DFT code for the band edges and the permittivity, and pydefect 0.10.1 for the correction", "known_error": "This sort of defect wasn't checked systematically, but donors' levels deeper than 0.1 eV were 0.4 eV from measured ones on average, and anion vacancies' 0.6 eV; formation energies were 0.5 eV off for Schottky and Frenkel pairs, nearly all in halides, and a like calculation of neutral oxygen vacancies was 0.8 eV off; those tests had no larger supercell."}, "notes": ["The remaining notes are on the crystal's structure and ground state.", "The gap in r²SCAN is typically 20 to 30% too narrow, by our tests."], "caution": "Some of these results are doubtful; see the notes after them.", "structure": {"cell": {"a": 8.753, "b": 5.594, "c": 5.045, "beta": 118.8}, "sites": [["B", "2a", 0, 0, 0], ["B", "2a", 0.1853, 0, 0.6569], ["B", "2a", 0.3835, 0, 0.6313], ["B", "2a", 0.694, 0, 0.8085], ["B", "4b", 0.0249, 0.1625, 0.324], ["B", "4b", 0.1327, 0.2567, 0.1186], ["B", "4b", 0.251, 0.2543, 0.5142], ["B", "4b", 0.3567, 0.161, 0.3041], ["C", "2a", 0.1965, 0, 0.9945], ["C", "2a", 0.5729, 0, 0.9234], ["C", "2a", 0.8176, 0, 0.701]], "relaxed_in": "r²SCAN", "starting_structure": "a calculated one from the Alexandria database"}, "values": {"host_band_gap_eV": 3.8, "stable_charges": [3, 2, 1, 0, -2], "further_charges_may_be_stable": true, "transition_levels": [{"charges": "+3/+2", "above_valence_band_eV": 0.67, "below_conduction_band_eV": 3.13}, {"charges": "+2/+1", "above_valence_band_eV": 1.29, "below_conduction_band_eV": 2.51}, {"charges": "+1/0", "above_valence_band_eV": 2.21, "below_conduction_band_eV": 1.59}, {"charges": "0/-2", "above_valence_band_eV": 3.15, "below_conduction_band_eV": 0.65}], "formation_energy_with_fermi_level_at_valence_band_top_eV": {"+3": 3.78, "+2": 4.45, "+1": 5.75, "0": 7.96, "-1": 11.19, "-2": 14.26}, "formation_energy_with_fermi_level_in_mid_gap_eV": 7.64, "growth_for_these_energies": {"favours_the_defect": "most", "chemical_potentials_from_elements_at_0_K_eV": {"Cl": -1.49, "C": -0.55}, "in_equilibrium_with": ["solid B₁₃C₂ from the Materials Project", "solid BCl₃ from the Materials Project"]}, "unpaired_electrons": {"+3": 0, "+2": 1, "+1": 0, "0": 1, "-2": 1}, "capture_of_a_carrier": {"charge_before": 0, "captures": "hole", "zero_phonon_line_eV": 2.21, "relaxation_energy_eV": 0.27, "mean_phonon_energy_meV": 76, "huang_rhys_factor": null, "classical_barrier_to_nonradiative_capture_eV": 3.56, "emission_peak_if_radiative_eV": 1.94, "emission_width_at_300_K_eV": 0.35}}, "ground_state": {"method": "r²SCAN", "program": "our DFT code", "energy_above_hull_meV_per_atom": 0, "magnetic_order": "none"}, "notes_on_the_results": {"notes": ["Charges from +3 to −3 were calculated, in a supercell of 120 atoms whose images lie 10.1 Å apart. There, at one mean-value k-point, away from Γ, VASP relaxed 101 defect structures with PBEsol, and then, with r²SCAN, the best at each charge that the defect held. A relaxation stops, often at its first step in the second functional, once it is predicted to gain under 4 meV more in the first or 8 meV in the second, and that gain is counted. One that runs out of steps may have up to 50 meV left. The size correction (after Kumagai and Oba) uses a static permittivity of 7.3 to 8.2 by axis. Each of three sites of C had its own search through the charges. The numbers here are for the site C2, on which the defect costs least in r²SCAN, to within 0.05 eV, at a charge of 0.", "Aligned by the mean electrostatic potential, HSE06's valence-band top lies 0.44 eV below r²SCAN's, and its conduction-band bottom 0.12 eV above r²SCAN's, whose gap is 3.24 eV with the supercell's settings. Unless it is said below, a deep level stays put while those edges move, so its depth changes by that edge's shift.", "With r²SCAN, VASP also relaxed the states that are stable or nearly so in a larger supercell, of 315 atoms whose images lie 13.3 Å apart, and corrected them likewise. That changed their energies by +0.03 eV at +3, −0.01 eV at +2, 0.00 eV at +1, +0.19 eV at 0, +0.38 eV at −1 and +0.60 eV at −2. The results include those changes, while the structures, the relaxation that follows a capture and any other state's energy are the first cell's. Counting from the valence-band top, the first cell alone gave (+3/+2) at 0.71 eV; (+2/+1) at 1.28 eV; (+1/0) at 2.02 eV; (0/−2) at 2.95 eV. A still larger cell might move (+1/0) and (0/−2) by up to as much again, either way.", "The level (0/−2) takes more than one electron at once, but there the charge −1 lies 0.08 eV higher, so near that a negative U isn't shown.", "At a charge of +3, it has 3 B at 1.77 to 1.83 Å, where C had 4 B at 1.43 to 1.61 Å (of which 1 B is now 2.38 Å away), and one B atom has moved 1.4 Å off its site. At a charge of +2, with one unpaired electron and 57% of the atoms' spin on two B and one C, it has 3 B at 1.82 to 1.85 Å, where C had 4 B at 1.43 to 1.61 Å (of which 1 B is now 2.81 Å away), and one B atom has moved 1.9 Å away from the defect's site. At a charge of +1, it has 3 B at 1.83 to 1.86 Å, where C had 4 B at 1.43 to 1.61 Å (of which 1 B is now 2.82 Å away), and one B atom has moved 1.9 Å away from the defect's site. At a charge of 0, with one unpaired electron and 48% of the atoms' spin on two B and one C, it has 3 B at 1.85 Å, where C had 4 B at 1.43 to 1.61 Å (of which 1 B is now 2.94 Å away), and one B atom has moved 2.0 Å away from the defect's site. At a charge of −2, with one unpaired electron and 31% of the atoms' spin on two B, it has 3 B at 1.86 Å, where C had 4 B at 1.43 to 1.61 Å (of which 1 B is now 2.97 Å away), and one B atom has moved 2.0 Å away from the defect's site.", "At a charge of 0 the defect can capture a hole from the valence-band top, which frees 2.21 eV. The atoms then move, by 4.7 amu^½ Å in mass-weighted distance, and give 0.27 eV to phonons, so the emission peaks at 1.94 eV. By the forces that set off that motion, the phonons' mean energy is 76 meV, and so the Huang–Rhys factor is 3.5. That makes the band 0.33 eV wide at half its height in the cold, and 0.35 eV at 300 K. The two states' parabolas cross 3.6 eV up, which is the classical barrier to capture without light. Any error in HSE06's gap passes into these energies. Stiff modes rule the phonons' mean energy, and far softer ones the atoms' motion, so that Huang–Rhys factor can't be trusted. In our tests in GaN, this method's emission peaks were 0.15 to 0.9 eV too low.", "The levels on the other sites are only for information, and are from r²SCAN's energies in the first supercell, counted from HSE06's valence-band top. On C3 it costs 0.51 eV more in mid-gap, and has (+3/+2) at 0.91 eV; (+2/+1) at 1.95 eV; (+1/−1) at 2.46 eV. On C1 it costs 0.40 eV more in mid-gap, and has (+3/+2) at 0.56 eV; (+2/+1) at 0.81 eV; (+1/0) at 1.78 eV; (0/−1) at 2.41 eV.", "With the Fermi level at the valence-band top, the formation energy is 19.39 eV at a charge of −3. By these runs that charge is never stable, and in a larger cell the defect may not keep it.", "Cl₂ is taken as no richer than at 1000 K and 1 bar, and all else is at 0 K. The supercell's shape and volume were held, and the strain around this Cl reaches its images, so the formation energies may be too high or too low.", "The size correction reaches 2.6 eV in the first supercell, so the energy at a charge of +3 is less sure. By this method, the last two electrons at a charge of −2 leave the spin as it was, and this Cl's bonds about as long. So they may be a pair that the perfect crystal would trap too, which wasn't calculated, and that charge may not be the defect's own. Only the nearest neighbours are listed, so longer bonds may be left out. An element's sites are numbered in the order in which the structure lists them. HSE06 often makes so wide a gap too narrow, by a few tenths of an eV or, in the widest, by over 2 eV, so levels may lie further from one edge or both than is given, and one just inside the true gap may be missed. The edges' error also passes into the formation energies of charged states, and of those with a shallow or localised carrier.", "The functionals r²SCAN, HSE06 and DD-RSH-CAM agree that this defect can turn positive (a donor level) or negative (an acceptor level), and that it is stable at a charge of +3, +2, +1, 0 and −2. A level counts here however deep it is, and needn't dope the crystal. Further charges may be stable in r²SCAN. Of the levels that can be compared, (+3/+2) differs most: r²SCAN, HSE06 and DD-RSH-CAM put it 18%, 19% and 21% of the way up their gaps, and differ by 3% of the gap. These results aren't independent: each hybrid starts from r²SCAN's structures and spins and tries no other charge, and r²SCAN takes HSE06's band edges."]}, "run_times": {"this_property": ["Our DFT code, r²SCAN single point (15 atoms, 80 k-points): 5 s on 4 vCPUs (AMD EPYC).", "Our DFT code, HSE06 single point with band energies (15 atoms, 60 k-points, bands at 4 k-points): 23 s on 16 vCPUs (AMD EPYC).", "Our DFT code, r²SCAN single point with band energies (15 atoms, 180 k-points, bands at 4 k-points): 7 s on 4 vCPUs (AMD EPYC).", "Our DFT code, r²SCAN DFPT Γ-point phonons, permittivity and Born charges with their ground state (15 atoms, 80 k-points, further k-points of its own for the field's response): 17 s on 16 vCPUs (AMD EPYC).", "pydefect, finite-size charge corrections, 115 runs: 2 to 5 s each on 4 vCPUs, summing to 4.7 min.", "Its runs, timed or not, include those on the perfect crystal, and any on an element, but not those behind its hull of competing phases."]}}